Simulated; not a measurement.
{"formula": "Ni5SbP", "space_group": "P4/mmm", "property": "electron–phonon coupling and superconductivity", "method": {"name": "An attempt at harmonic phonons and their coupling to the electrons by linear response in r²SCAN, without spin–orbit coupling, and then at the isotropic Eliashberg equations, with an assumed μ* of 0.13, the conventional value (arXiv:cond-mat/9604124), which we take at the phonons' root mean square energy", "program": "dft", "known_error": "In our tests on 39 superconductors it gave 0.3 to 5.5 times the measured transition temperature, and typically 1.3 times, on 20 its λ was typically 1.5 times the value inferred from experiment, and a few metals that hardly superconduct, or don't, got transitions of up to 12 K."}, "notes": ["The DFT code relaxed the crystal again in r²SCAN, where its volume is the same. Linear response gave its harmonic phonons and their coupling to the electrons, on a mesh that stands for a supercell 11 Å wide. The electrons' smearing of 0.4 eV, with which the phonons were calculated, can hide a weak charge-density wave. For the sums over the Fermi surface, the phonons and their coupling were interpolated onto a much denser mesh.", "In our test, V and two compounds of Ni got three to five times their measured transitions, and other crystals that are rich in V, Cr or Ni may too."], "caution": "Some of these results are doubtful; see the notes after them.", "values": {"electron_phonon_coupling_lambda": null, "superconducting_temperature_K": null}, "structure": {"cell": {"a": 3.68, "c": 6.286}, "sites": [["Ni", "1a", 0, 0, 0], ["Ni", "4i", 0, 0.5, 0.2975], ["Sb", "1c", 0.5, 0.5, 0], ["P", "1b", 0, 0, 0.5]], "relaxed_in": "r²SCAN", "starting_structure": "a guess, made by putting other elements into another crystal's structure, and relaxing or resizing it with learned potentials"}, "ground_state": {"method": "r²SCAN", "program": "dft", "energy_above_hull_meV_per_atom": 5, "magnetic_order": "ferromagnetic", "kind_of_order_is_decided_in_this_method": false}, "notes_on_the_results": {"notes": ["No value is given. The ground state has moments, which a run in PBEsol didn't keep, and this calculation is of the crystal without them.", "The run's numbers follow all the same. They may be far off.", "Coupling: λ = 0.40, with 0.91 states per eV per atom at r²SCAN's Fermi level. The density of states is averaged over much less than 0.1 eV, and a mean over that range differs from it. The phonons that couple have a logarithmic mean of 15.6 meV and a root mean square of 21.1 meV, so λ⟨ω²⟩ = 181 meV². That product goes inversely as the mass of the atoms that move, so it weighs light atoms most, and compares the strength of scattering only between crystals of like masses. The highest phonon is 47.6 meV.", "Phonons under 16.0 meV give half of λ. By wavevector, the 36% of the zone that couples most strongly gives half. The three lowest of the 21 branches give 41%. By the atoms that move, Ni gives 0.29, Sb gives 0.07 and P gives 0.04.", "Transition: the isotropic Eliashberg equations give 0.30 K with an assumed repulsion of μ* = 0.13 at the phonons' root mean square energy, 0.70 K with 0.10 and 0.10 K with 0.16. McMillan's formula gives 0.36 K, and Allen and Dynes's 0.37 K.", "The anisotropic equations, which let the gap vary over the Fermi surface as it can in a clean crystal, and follow the density of states away from the Fermi level, give 0.52 K. At a quarter of that temperature, the middle 90% of the states at the Fermi level have gaps of 0.033 to 0.107 meV, a spread of 106% of their mean. With a transition under 1 K, that spread is unsure, and isn't among the values.", "The coupling makes the electrons 1 + λ = 1.40 times as heavy, and with that their heat capacity over the temperature is γ = 21.20 mJ/(mol K²) per formula unit. The bands alone give a plasma energy of E = 4.3 eV and a Fermi speed of v = 0.31 × 10⁶ m/s, in the mean over directions. Without defects, the London penetration depth is then ħc√(1 + λ)/E = 54 nm. Mitrović's fit gives a superconducting gap of Δ = 0.0456 meV for the isotropic transition, and so a coherence length of ħv/(πΔ(1 + λ)) = 1000 nm.", "With an eighth of the points on the mesh for the Fermi surface, λ comes out 2% higher, and the transition within 0.1 K. The full mesh's density of states is within 3% of the converged one. The phonons' own mesh wasn't refined. At q = (0.5, 0, 0), q = (0.5, 0, 0.5), q = (0.5, 0.5, 0) and q = (0.5, 0.5, 0.5) in the reciprocal axes of the cell that is given, where a distortion would double the primitive cell, the phonons are merely interpolated, so an instability there could be missed.", "The Fermi level lies on a narrow peak, where the density of states is 38% above its mean over about 0.2 eV either way. The smeared phonons don't feel that peak, and scattering would wash it out, so λ may be too high. Spin fluctuations are left out, and if they are strong here they would lower the transition, or remove it.", "The remaining notes are on the crystal's structure and ground state.", "The magnetic order is undecided, since the lowest states are too close to rank with confidence. DFT often gives a metal weak moments that the real one lacks, so this one's may not be real."]}, "run_times": {"this_property": ["r²SCAN single point, 2 runs (7 atoms): 6 s (100 k-points) and 13 s (980 k-points) on 4 vCPUs (Intel Xeon).", "r²SCAN relaxation (7 atoms, 400 k-points, 2 steps): 11 s on 4 vCPUs (Intel Xeon).", "r²SCAN DFPT electron–phonon coupling with its ground state, Boltzmann resistivity and Eliashberg equations (7 atoms, 486 k-points, 18-point q-mesh, 9,216-point fine k- and q-mesh): 15 min on 60 vCPUs (Intel Xeon).", "Together these used 15 vCPU-hours."]}}